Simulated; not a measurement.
{"reaction": "In(vinyl)3 → InH(vinyl)2 + C2H2", "what": "β-Hydride elimination from vinyl in trivinylindium, in the gas", "ligands": {"vinyl": "vinyl"}, "about": "Each species is calculated as one uncharged molecule in vacuum, in its lowest form found, whatever its form in a real solid, liquid or vapour. Molecules are chosen to fill series, and some have never been made.", "series": ["β-Hydride elimination from vinyl in M(vinyl)3, in the gas", "β-Hydride elimination from X in InX3, in the gas", "β-Hydride elimination from vinyl in In(vinyl)Z2, in the gas"], "method": {"program": "The DFT code, in Gaussian basis sets, with all electrons and scalar relativity (X2C).", "structures": "Shapes, conformers and spins were searched with the learned potential OrbMol-v2. The lowest few of each spin were then relaxed in PBE0-D3(BJ), which also gave the harmonic vibrations. That used x2c-TZVPPall on C and H, and the energies' basis on other atoms.", "energies": "Single points on those structures, each with a search for lower electronic states, in x2c-TZVPPall (quadruple zeta from K on) with added diffuse functions, and with no counterpoise correction. Open shells are unrestricted, and so is a singlet where that lowers it. Each species has the spin that is lowest in ωB97M-V, which is the main method. ωB97M(2) is a double hybrid.", "CCSD(T)": "On restricted Hartree–Fock orbitals, in x2c-TZVPPall, plus MP2's change on going to x2c-QZVPPall with added diffuse functions. Hf to Hg instead have cc-pwCVTZ-PP and cc-pwCVQZ-PP, with core potentials. The valence is correlated, with any shells just under it, and the rest is frozen. It isn't extrapolated to a complete basis.", "thermal_terms": "An ideal gas at 1 bar, of rigid rotors with PBE0-D3(BJ)'s unscaled harmonic vibrations. The entropy of modes under about 100 cm⁻¹ is damped by Grimme's formula. Only one conformer counts, so entropies and free energies of floppy molecules are rough. All the methods share these terms, and the spin–orbit shift.", "charges_and_bond_orders": "Intrinsic charges and spin populations come from the DFT code's own form of intrinsic atomic orbitals, and bond orders are Wiberg–Mayer indices in similar orbitals.", "spin_orbit_coupling": "Its shift is that of self-consistent two-component PBE0, in a triple-zeta basis with spin–orbit core potentials on heavy atoms. A light degenerate radical has its first-order lowering instead, and a free F, Cl or Br atom has its hydride's shift plus that lowering (an atom's from the DFT code's built-in PBE atom)."}, "check_against_measurements": "This kind of step is unchecked, as the check had no such case. On 16 measured enthalpies of reductive elimination (of H2, CH4, SiH4 or a halogen, mostly from groups 13 and 14), ωB97M-V is off by a mean of 11 kJ/mol (3.7%), and passes the marks that were set beforehand.", "check_of_the_search": "Of 139 random reactions that were searched again, with 2.5 times the effort and other random starts, 0 of 263 species and 2 of 32 saddles came out over 4 kJ/mol lower. The largest fall in a barrier was 41 kJ/mol (13%). The reaction enthalpies moved by a mean of 0.1 kJ/mol (0.04%). That leaves out 1 whose repeat hadn't ended.", "products_less_reactants": {"enthalpy_at_298_K_kJ_per_mol": {"ωB97M-V": 154.8, "PBE0-D3(BJ)": 173.8, "r²SCAN-D4": 164.4, "ωB97M(2)": 153.1, "CCSD(T)": 153.4}, "agreement": "The 5 values agree on its sign. They span 21 kJ/mol, or 13% of ωB97M-V's.", "its_parts_kJ_per_mol": {"ωB97M-V electronic energy": 174.5, "spin–orbit shift": 0.0, "PBE0-D3(BJ) zero-point energy": -21.9, "heating to 298 K": 2.3}, "PBE0-D3(BJ)_entropy_at_298_K_J_per_mol_K": 142, "ωB97M-V_Gibbs_energy_at_1_bar_kJ_per_mol": {"298 K": 112, "500 K": 81, "700 K": 49}, "D3(BJ)_dispersion's_part_of_PBE0's_value_kJ_per_mol": 8.5}, "barrier": {"path": "One step, in the reactant's spin, in which a hydrogen moves from the ligand's β carbon to the centre, through a four-membered ring. No other mechanism was searched, and one may be faster.", "search": "It's the lowest found in 48 tries with the learned potential OrbMol-v2, refined in PBE0-D3(BJ). It was followed downhill to both sides in PBE0-D3(BJ) too.", "check_against_measurements": "This reaction counts as unchecked, as the check had too few cases like it. A check on 9 measured activation energies (of β-hydride elimination from alkyls of B, Al and Ga, and of the decay of SiH4, Si2H6 and GeH4) missed its marks, as only 5 gave a saddle in PBE0. With ωB97M-V added for such saddles, 9 of the same cases give one, and ωB97M-V is off by a mean of 10 kJ/mol (6.3%), and most on Si2H6, whose saddle lies under its products. Its changes between like molecules are 83% off, and too few are clear for a verdict.", "from_the_separate_reactants_to_the_saddle_without_tunnelling": {"enthalpy_at_298_K_kJ_per_mol": {"ωB97M-V": 223.0, "PBE0-D3(BJ)": 224.7, "r²SCAN-D4": 209.2, "ωB97M(2)": 224.2, "CCSD(T)": 224.3}, "agreement": "The 5 values agree on its sign. They span 16 kJ/mol, or 7% of ωB97M-V's.", "its_parts_kJ_per_mol": {"ωB97M-V electronic energy": 242.9, "spin–orbit shift": 0.2, "PBE0-D3(BJ) zero-point energy": -19.9, "heating to 298 K": -0.1}, "PBE0-D3(BJ)_entropy_at_298_K_J_per_mol_K": 18, "ωB97M-V_Gibbs_energy_at_1_bar_kJ_per_mol": {"298 K": 218, "500 K": 213, "700 K": 207}, "D3(BJ)_dispersion's_part_of_PBE0's_value_kJ_per_mol": -2.1}, "saddle_in_PBE0-D3(BJ)": {"imaginary_wavenumber_cm⁻¹": 872, "breaking": [{"bond": "C–H", "length_Å": 1.788, "order": 0.26}, {"bond": "In–C", "length_Å": 2.389, "order": 0.39}], "forming": [{"bond": "In–H", "length_Å": 1.841, "order": 0.58}], "moving_hydrogen's_intrinsic_charge_e": -0.15, "centre's_intrinsic_charge_e": 0.78, "atoms_Å": "In 0.000 0.000 0.000; C 1.157 2.800 -0.440; C 0.031 2.106 -0.325; H 1.157 3.873 -0.622; H 2.136 2.335 -0.363; H -0.911 2.643 -0.411; C -1.093 -2.783 0.694; C -1.280 -1.479 0.853; H -0.270 -3.186 0.111; H -1.760 -3.519 1.139; H -2.129 -1.153 1.450; C 1.589 -1.150 -1.589; C 0.497 -0.936 -2.141; H 2.592 -1.509 -1.485; H 1.753 -0.554 0.089; H -0.100 -1.047 -3.024"}}, "rates": {"method": "Transition-state theory for this one path, with no tunnelling or recrossing. It's capped where the step or its reverse would outrun the collisions of hard spheres 5 Å across. It's the forward rate alone, in the high-pressure limit, so a small molecule at a reactor's pressure can be far slower, and a surface far faster. The rates aren't checked against measurements, and an error of 10 kJ/mol changes one 8-fold at 300 °C. The methods share their entropies, whose error can be tenfold too, and isn't in the spread.", "200 °C": {"log10_of_the_rate_per_s": {"ωB97M-V": -10.5, "PBE0-D3(BJ)": -10.7, "r²SCAN-D4": -9.0, "ωB97M(2)": -10.7, "CCSD(T)": -10.7}, "spread_across_methods_in_powers_of_ten": 1.7, "in_ωB97M-V": {"set_by": "the saddle", "ΔH_kJ_per_mol": 224, "log10_of_the_prefactor_of_exp(−ΔH/RT)_per_s": 14.2}}, "300 °C": {"log10_of_the_rate_per_s": {"ωB97M-V": -6.1, "PBE0-D3(BJ)": -6.3, "r²SCAN-D4": -4.8, "ωB97M(2)": -6.2, "CCSD(T)": -6.2}, "spread_across_methods_in_powers_of_ten": 1.4, "in_ωB97M-V": {"set_by": "the saddle", "ΔH_kJ_per_mol": 224, "log10_of_the_prefactor_of_exp(−ΔH/RT)_per_s": 14.3}}, "400 °C": {"log10_of_the_rate_per_s": {"ωB97M-V": -3.0, "PBE0-D3(BJ)": -3.1, "r²SCAN-D4": -1.9, "ωB97M(2)": -3.0, "CCSD(T)": -3.1}, "spread_across_methods_in_powers_of_ten": 1.2, "in_ωB97M-V": {"set_by": "the saddle", "ΔH_kJ_per_mol": 225, "log10_of_the_prefactor_of_exp(−ΔH/RT)_per_s": 14.5}}}, "species": [{"species": "In(vinyl)3", "name": "trivinylindium", "formula": "C6H9In", "spin": "singlet", "starts_relaxed": {"by the learned potential": 48, "by DFT, until clearly higher": 2}, "in_PBE0-D3(BJ)": {"bonds_to_the_centre": [{"ligand": "vinyl", "count": 3, "distances_Å": {"In–C": 2.139}, "bond_order": 0.85, "relaxed_force_constant_N_per_m": 203, "ligand's_intrinsic_charge_e": -0.3}], "angles_degrees": {"C–In–C": [120]}, "centre's_charge_e": {"intrinsic": 0.91, "Bader": 1.28}, "dipole_moment_D": 0.0, "highest_filled_level_eV": -7.31, "orbital_gap_eV": 5.69, "zero_point_energy_kJ_per_mol": 326.1, "entropy_at_298_K_J_per_mol_K": 418, "strongest_harmonic_infrared_bands_[cm⁻¹,km/mol]": [[460, 79], [521, 118], [1002, 129], [3103, 98], [3184, 59]], "atoms_Å": "In 0.000 0.000 0.000; C -0.243 2.775 1.268; C 0.427 2.065 0.361; H -0.032 3.826 1.458; H -1.039 2.346 1.871; H 1.208 2.582 -0.194; C -1.849 -2.263 0.902; C -1.558 -0.977 1.094; H -1.315 -2.879 0.183; H -2.637 -2.771 1.454; H -2.147 -0.440 1.835; C 2.110 -0.519 -2.154; C 1.131 -1.090 -1.453; H 2.384 0.524 -2.026; H 2.691 -1.065 -2.896; H 0.928 -2.141 -1.651"}}, {"species": "InH(vinyl)2", "name": "hydridodivinylindium", "formula": "C4H7In", "spin": "singlet", "starts_relaxed": {"by the learned potential": 32, "by DFT, until clearly higher": 3}, "in_PBE0-D3(BJ)": {"bonds_to_the_centre": [{"ligand": "H", "count": 1, "distances_Å": {"In–H": 1.732}, "bond_order": 0.91, "relaxed_force_constant_N_per_m": 181, "ligand's_intrinsic_charge_e": -0.19}, {"ligand": "vinyl", "count": 2, "distances_Å": {"In–C": 2.136}, "bond_order": 0.87, "relaxed_force_constant_N_per_m": 206, "ligand's_intrinsic_charge_e": -0.3}], "angles_degrees": {"C–In–C": [123], "C–In–H": [118]}, "centre's_charge_e": {"intrinsic": 0.79, "Bader": 1.22}, "dipole_moment_D": 0.61, "highest_filled_level_eV": -7.39, "orbital_gap_eV": 5.68, "zero_point_energy_kJ_per_mol": 232.8, "entropy_at_298_K_J_per_mol_K": 361, "strongest_harmonic_infrared_bands_[cm⁻¹,km/mol]": [[435, 218], [482, 101], [1005, 90], [1786, 188], [3103, 64]], "atoms_Å": "In 0.000 0.000 0.000; H 1.400 0.875 -0.521; C -2.067 1.909 -1.184; C -1.927 0.780 -0.491; H -1.214 2.488 -1.527; H -3.043 2.317 -1.444; H -2.836 0.264 -0.186; C 1.500 -2.264 1.395; C 0.283 -1.807 1.104; H 2.403 -1.745 1.083; H 1.659 -3.180 1.960; H -0.567 -2.390 1.453"}}, {"species": "C2H2", "name": "acetylene", "formula": "C2H2", "smiles": "C#C", "spin": "singlet"}], "run_times": ["search over shapes, conformers and spins, with the learned potential OrbMol-v2, 3 runs (4 to 16 atoms): 14 to 150 s each on 4 vCPUs (AMD EPYC).", "PBE0-D3(BJ) relaxations and vibrations, in the DFT code (16 atoms): 232 s on 8 vCPUs (AMD EPYC).", "single points in four functionals, with PBE0's charges and bond orders, in the DFT code, 2 runs (16 atoms): 121 to 144 s each on 8 vCPUs (AMD EPYC).", "PBE0-D3(BJ) relaxations and vibrations, in the DFT code, 2 runs (4 to 12 atoms): 8 to 289 s each on 4 vCPUs (AMD EPYC).", "single points in four functionals, with PBE0's charges and bond orders, in the DFT code, 2 runs (4 to 12 atoms): 18 to 79 s each on 4 vCPUs (AMD EPYC).", "PBE0 single points without and with spin–orbit coupling, in the DFT code, 4 runs (4 to 16 atoms): 5 to 15 s each on 4 vCPUs (AMD EPYC).", "CCSD(T) in a triple-zeta basis, and MP2 in a quadruple-zeta one, in the DFT code, 3 runs (12 to 16 atoms): 89 to 231 s each on 16 vCPUs (AMD EPYC, Intel Xeon).", "CCSD(T) in a triple-zeta basis, and MP2 in a quadruple-zeta one, in the DFT code (4 atoms): 8 s on 4 vCPUs (AMD EPYC).", "search for the saddle point, with the learned potential OrbMol-v2 (16 atoms): 361 s on 4 vCPUs (AMD EPYC).", "PBE0-D3(BJ) saddle search and vibrations, in the DFT code (16 atoms): 457 s on 8 vCPUs (AMD EPYC)."]}